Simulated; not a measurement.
{"formula": "MgGeN2", "space_group": "Pna2_1", "property": "point defect", "of": {"defect": "Al on Ge's site"}, "method": {"name": "r²SCAN supercell at one k-point, searched from several starting structures in PBEsol, relaxed in VASP, given its energies by single points in our DFT code, corrected for its size, and set against HSE06's band edges", "program": "VASP 6.6.1 for the supercells' structures, with our DFT code for their energies, our DFT code for the band edges and the permittivity, and pydefect 0.10.1 for the correction", "known_error": "Twenty-four acceptors' levels were 0.26 eV from measured ones on average, and mostly too deep, and localised holes were up to 0.8 eV too deep; formation energies were 0.5 eV off for Schottky and Frenkel pairs, nearly all in halides, and a like calculation of neutral oxygen vacancies was 0.8 eV off. All those tests but the oxygen vacancies' had VASP's energies for the supercells, and not our DFT code's. The cells weren't relaxed again in our DFT code, which would usually change the energies only slightly. A capture's relaxation and emission peak are more sensitive to that."}, "notes": ["Charges from +1 to −1 were calculated, in a supercell of 64 atoms whose images lie 10.0 Å apart. There, at one mean-value k-point, away from Γ, VASP relaxed eight defect structures with PBEsol, and then, with r²SCAN, the best at each charge that the defect held. A relaxation stops, often at its first step in the second functional, once it is predicted to gain under 4 meV more in the first or 8 meV in the second, and that gain is counted. One that runs out of steps may have up to 50 meV left. The size correction (after Kumagai and Oba) uses a static permittivity of 8.0 to 9.4 by axis.", "The remaining notes are on the crystal's structure and ground state.", "The gap in r²SCAN is typically 20 to 30% too narrow, by our tests."], "caution": "Some of these results are doubtful; see the notes after them.", "values": {"host_band_gap_eV": 4.14, "stable_charges": [0, -1], "further_charges_may_be_stable": true, "transition_levels": [{"charges": "0/-1", "above_valence_band_eV": 0.93, "below_conduction_band_eV": 3.21, "kind": "hole localised at the defect"}], "formation_energy_with_fermi_level_at_valence_band_top_eV": {"0": 1.86, "-1": 2.79}, "formation_energy_with_fermi_level_in_mid_gap_eV": 0.72, "growth_for_these_energies": {"favours_the_defect": "most", "chemical_potentials_from_elements_at_0_K_eV": {"Al": -2.23, "Ge": -0.03}, "in_equilibrium_with": ["N₂ gas at 1000 K and 1 bar", "solid Mg₃N₂ from the Materials Project", "solid AlN from the Materials Project"]}, "unpaired_electrons": {"0": 1, "-1": 0}, "capture_of_a_carrier": {"charge_before": 0, "captures": "electron", "zero_phonon_line_eV": 3.21, "relaxation_energy_eV": 0.55, "mean_phonon_energy_meV": 70, "huang_rhys_factor": 7.9, "classical_barrier_to_nonradiative_capture_eV": 3.19, "emission_peak_if_radiative_eV": 2.66, "emission_width_at_300_K_eV": 0.5}}, "structure": {"cell": {"a": 5.497, "b": 6.606, "c": 5.171}, "sites": [["Mg", "4a", 0.0849, 0.1234, 0], ["Ge", "4a", 0.0736, 0.6258, 0.0078], ["N", "4a", 0.0598, 0.6066, 0.3673], ["N", "4a", 0.1006, 0.1439, 0.406]], "relaxed_in": "r²SCAN", "starting_structure": "a calculated one from the Materials Project"}, "ground_state": {"method": "r²SCAN", "program": "our DFT code", "energy_above_hull_meV_per_atom": 0, "magnetic_order": "none"}, "notes_on_the_results": {"notes": ["Aligned by the mean electrostatic potential, HSE06's valence-band top lies 0.58 eV below r²SCAN's, and its conduction-band bottom 0.18 eV above r²SCAN's, whose gap is 3.38 eV with the supercell's settings. Unless it is said below, a deep level stays put while those edges move, so its depth changes by that edge's shift.", "The formation energies and levels are from single points in our DFT code with r²SCAN, at the same k-point, on the structures that VASP relaxed: the perfect cell's and the defect's at charges of +1, 0 and −1, and also as the trapped hole distorts it. The elements' energies are our DFT code's too, as the chemical potentials are. The structures, the spins, the orbitals that decide which states count and the relaxation that follows a capture are VASP's. So are r²SCAN's own gap and band edges above.", "At the level (0/−1) the hole is localised on a single N (one with 1 Al, 1 Ge and 2 Mg neighbours). Its energy is taken from the orbital that it empties, in the distorted cell with that orbital filled, since r²SCAN would spread it out, and moves with the valence-band top from r²SCAN to HSE06. It isn't known whether the defect can turn positive, since no starting structure put a second hole into the first one's distortion.", "At a charge of −1, it has 4 N at 1.87 Å, where Ge had 4 N at 1.86 Å. At a charge of 0 the defect has the localised hole. 53% of its orbital is on one N, with 18% in all on two more N nearby. The first N's bond to Ge, of 1.83 Å, lengthens by 0.06 Å, its bond to Al, of 1.87 Å, lengthens by 0.03 Å, and its 2 bonds to Mg, of 2.03 Å, lengthen by 0.09 Å.", "At a charge of 0 the defect can capture an electron from the conduction-band bottom, which frees 3.21 eV. The atoms then move, by 1.0 amu^½ Å in mass-weighted distance, and give 0.55 eV to phonons, so the emission peaks at 2.66 eV. Of that relaxation, 0.21 eV is the correction for the cell's size, mostly for the ions' polarisation beyond it. The motion and its forces are only those within the cell. By the forces that set off that motion, the phonons' mean energy is 70 meV, and so the Huang–Rhys factor is 7.9. That makes the band 0.46 eV wide at half its height in the cold, and 0.50 eV at 300 K. The two states' parabolas cross 3.2 eV up, which is the classical barrier to capture without light. Any error in HSE06's gap passes into these energies. Stiff modes rule the phonons' mean energy, so the Huang–Rhys factor is a lower bound. In our tests in GaN, this method's emission peaks were 0.15 to 0.9 eV too low.", "With the Fermi level at the valence-band top, the formation energy is 3.19 eV at a charge of +1. By these runs that charge is never stable, and in a larger cell the defect may not keep it.", "N₂ is taken as no richer than at 1000 K and 1 bar, and all else is at 0 K. With the Fermi level less than 1.35 eV below the conduction-band bottom its energy is below zero, so it would form until it had pushed the Fermi level back.", "Only the nearest neighbours are listed, so longer bonds may be left out. HSE06 often makes so wide a gap too narrow, by a few tenths of an eV or, in the widest, by over 2 eV, so levels may lie further from one edge or both than is given, and one just inside the true gap may be missed. The edges' error also passes into the formation energies of charged states, and of those with a shallow or localised carrier.", "The remaining notes are on the crystal's structure and ground state.", "An estimate puts this formula's other structure higher. It rests on a stored DFT result in our DFT code's r²SCAN+rVV10, shifted by a fit to the scale of our DFT code's r²SCAN. Only the shift depends on a structure that a learned potential relaxed."]}, "run_times": {"this_property": ["Our DFT code, r²SCAN single point, 6 runs: from 16 s (16 atoms, 54 k-points) to 49 s (64 atoms, 1 k-point, spin-polarised) on 4 vCPUs, summing to 2.6 min.", "Our DFT code, HSE06 single point with band energies (16 atoms, 36 k-points, bands at 1 k-point): 32 s on 16 vCPUs (Intel Xeon).", "Our DFT code, r²SCAN single point with band energies, 2 runs (16 atoms, 108 k-points): 24 s (bands at 4 k-points) and 29 s (bands at 14 k-points) on 4 vCPUs.", "Our DFT code, r²SCAN DFPT Γ-point phonons, permittivity and Born charges with their ground state (16 atoms, 54 k-points, 54-point k-mesh for the density and further k-points of its own for the field's response): 37 s on 16 vCPUs (AMD EPYC).", "pydefect, finite-size charge corrections, 11 runs: 2 to 4 s each on 4 vCPUs, summing to 27 s.", "Its runs, timed or not, include those on the perfect crystal, and any on an element, but not those behind its hull of competing phases."]}}